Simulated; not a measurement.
{"formula": "C9H5CrNO4", "space_group": "P2_1/c", "property": "point defect", "of": {"defect": "O vacancy", "site": ["O", "4e", 0.4533, 0.6182, 0.0543]}, "method": {"name": "HSE06 supercell at one k-point, with the atoms held where r²SCAN+rVV10 left them after a search in PBEsol, and corrected for its size", "program": "VASP 6.6.1, with our DFT code for the band gap and the permittivities, and pydefect 0.10.1 for the correction", "known_error": "Seven anion vacancies' levels were 0.5 eV from measured ones on average."}, "notes": ["Only the nearest neighbours are listed, so longer bonds may be left out."], "caution": "Some of these results are doubtful; see the notes after them.", "values": {"host_band_gap_eV": 2.69, "stable_charges": [1, 0, -1], "transition_levels": [{"charges": "+1/0", "above_valence_band_eV": 0.39, "below_conduction_band_eV": 2.3}, {"charges": "0/-1", "above_valence_band_eV": 2.51, "below_conduction_band_eV": 0.18}]}, "structure": {"cell": {"a": 8.034, "b": 8.649, "c": 12.199, "beta": 91.98}, "sites": [["N", "4e", 0.229, 0.0442, 0.4038], ["H", "4e", 0.0557, 0.6007, 0.828], ["H", "4e", 0.1303, 0.6673, 0.5582], ["H", "4e", 0.1807, 0.5813, 0.1518], ["H", "4e", 0.1619, 0.1018, 1.0066], ["H", "4e", 0.4654, 0.1627, 0.9863], ["Cr", "4e", 0.4415, 0.5935, 0.8856], ["C", "4e", 0.0283, 0.7469, 0.5693], ["C", "4e", 0.0574, 0.6123, 0.1215], ["C", "4e", 0.074, 0.0108, 0.367], ["C", "4e", 0.1318, 0.2107, 0.9672], ["C", "4e", 0.2584, 0.1826, 0.4509], ["C", "4e", 0.3331, 0.7257, 0.3613], ["C", "4e", 0.3653, 0.1656, 0.6706], ["C", "4e", 0.3974, 0.5524, 0.7389], ["C", "4e", 0.4325, 0.2154, 0.48], ["O", "4e", 0.2458, 0.211, 0.7103], ["O", "4e", 0.2647, 0.6081, 0.3498], ["O", "4e", 0.3665, 0.5343, 0.6466], ["O", "4e", 0.4533, 0.6182, 0.0543]], "relaxed_in": "r²SCAN+rVV10", "starting_structure": "a measured one from the Crystallography Open Database"}, "ground_state": {"method": "r²SCAN+rVV10", "program": "our DFT code", "energy_above_hull_meV_per_atom": 393, "magnetic_order": "none"}, "notes_on_the_results": {"notes": ["Charges from +2 to −2 were calculated, in a supercell of 160 atoms whose images lie 11.8 Å apart. There, at one mean-value k-point, away from Γ, VASP relaxed ten defect structures with PBEsol, and then, with r²SCAN+rVV10, the best at each charge that the defect held. A relaxation stops, often at its first step in the second functional, once it is predicted to gain under 4 meV more in the first or 8 meV in the second, and that gain is counted. One that runs out of steps may have up to 50 meV left. The size correction (after Kumagai and Oba) uses a static permittivity of 3.4 to 5.1 by axis. Of three sites it is on the one that is lowest at a charge of 0, by 1.41 and 1.79 eV in PBEsol. Its other charges were started only there, and on another site its levels may differ. Of the four sites that O has, only three were calculated.", "VASP then ran HSE06 on three of the defect's structures and on the perfect cell, with the atoms held. Those are the states that were stable in r²SCAN or might become so, and the hybrid hasn't tested any other charge. The valence-band top is the perfect cell's highest level, moved by r²SCAN's step from its k-point to the true top, and the gap of 2.7 eV is HSE06's by our DFT code.", "As the Fermi level rises through the gap, the defect's charge goes from +1 to 0, then −1. (+1/0) lies 0.39 eV above the valence-band top and 2.30 eV below the conduction-band bottom. (0/−1) lies 2.51 eV above the valence-band top and 0.18 eV below the conduction-band bottom.", "Counting from the valence-band top, the study from r²SCAN+rVV10's energies, in the same gap, has (+1/0) at 0.23 eV; (0/−1) at 2.32 eV.", "At a charge of 0, one H atom nearby moves 1.1 Å towards the site, and then has 1 C at 1.09 Å, while 2 other H atoms move 0.6 to 0.7 Å. At a charge of −1, with one unpaired electron and 51% of the atoms' spin on one Cr, one H atom nearby moves 1.5 Å towards the site, and then has 1 C at 1.09 Å, while 4 other H atoms move 0.8 to 1.4 Å. At a charge of +1, with one unpaired electron and 70% of the atoms' spin on one Cr, one H atom nearby moves 1.2 Å towards the site, and then has 1 C at 1.09 Å, while 3 other H atoms move 0.6 to 0.8 Å.", "At a charge of +1, HSE06 leaves a force of 0.9 eV/Å, net of any in the perfect cell, on an atom, so that state might gain up to some tenths of an eV by relaxing.", "In the study in r²SCAN, the last hole at a charge of +1 is bound hardly more deeply, if at all, than one that traps itself in the perfect crystal, which gains 0.24 eV with its self-interaction avoided. So it may belong or pass to the host, and that charge may not be stable. In the study in r²SCAN, the last electron at a charge of −1 is bound hardly more deeply, if at all, than one that traps itself in the perfect crystal, which gains perhaps 0.25 eV with its self-interaction avoided. So it may belong or pass to the host, and that charge may not be stable. In such a compound of Cr, HSE06's gap may be too wide as well as too narrow, and the levels' depths err with it.", "The remaining notes are on the crystal's structure and ground state.", "Its volume ends 8% smaller than in the measured structure from which it began. The calculation leaves out thermal and zero-point expansion.", "In our tests on crystals of molecules, so narrow a gap in r²SCAN+rVV10 was typically 25 to 40% narrower than HSE06's."]}, "run_times": {"this_property": ["Our DFT code, r²SCAN single point, 2 runs (80 atoms): 8 s (12 k-points) and 38 s (60 k-points) on 16 vCPUs.", "Our DFT code, r²SCAN single point with band energies, 3 runs (80 atoms): from 21 s (12 k-points, bands at 29 k-points) to 40 s (12 k-points, bands at 81 k-points) on 16 vCPUs, summing to 89 s.", "Our DFT code, HSE06 single point with band energies (80 atoms, 12 k-points, bands at 1 k-point): 5.1 min on 32 vCPUs (Intel Xeon).", "Our DFT code, r²SCAN DFPT Γ-point phonons, permittivity and Born charges with their ground state (80 atoms, 24 k-points, further k-points of its own for the field's response): 14 min on 16 vCPUs (Intel Xeon).", "pydefect, finite-size charge corrections, 15 runs: 2 to 5 s each on 4 vCPUs, summing to 38 s.", "Its runs, timed or not, include those on the perfect crystal, and the semilocal search for the defect's structures."]}}